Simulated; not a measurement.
{"material": "amorphous SiO₂/largely crystalline HfO₂ with an oxide layer of 50% Mg and 50% Nb", "family": "dipole layers between amorphous silica and largely crystalline hafnia", "design": {"dopant": "Nb", "codopant": "Mg", "share": 50}, "added_cations_1e14_per_cm2": {"Mg": 3.63, "Nb": 3.63}, "method": "Learned potentials made this structure. NEP89 quenched the two films, and PET-MAD relaxed them, and then, with every mass set to 25 u, melted the middle of the stack at 5000 K, held it at 3200 K for 4.5 ps, cooled it to 1400 K in 9 ps and then to 100 K, and relaxed it. r²SCAN at 500 eV (PAW, Γ point, dipole correction) then relaxed it for up to 12 steps, towards 0.12 eV/Å. Atoms tagged 0 stayed where the potentials put them, and those tagged 2 moved as one body. The undoped stacks' and crystalline oxides' values were calculated beforehand in the DFT code, with the same PAW files. A threshold shift is the vacuum step of a blank, which is the same stack with a layer of HfO₂, less this stack's.", "check_against_measurements": "This method missed its check: for six elements, differences between mean shifts were 0.32 V off, where 0.25 was allowed and predicting no change gives 0.44. That supports a large change's direction, and not its size. The other quantities are unchecked. No measured shift was compared for Nb.", "limits": "There is no silicon channel, gate metal or fixed charge, and the layer was put at the interface by hand. The potentials have no explicit long-range electrostatics. PET-MAD's energies favour large dipoles more than r²SCAN's do, so it probably exaggerates differences between layers. The slab's free faces can set its gap. The melt's height is fixed by an assumed volume for each oxide, which the added thickness mostly repeats.", "note": "This is one small glass. Its step scatters from glass to glass by 0.6 to 1.2 V, depending on the layer, so only the mean of many is a prediction. A state's shares are as the DFT code divides it among the atoms, and another division would give other shares.", "zero_of_the_shifts": "The blank only adds HfO₂ to HfO₂, which should shift nothing, yet its vacuum step lies 0.26 ± 0.05 V from that of the stack with no layer, for an unknown cause. So the zero of these shifts is unsure by about that much, and those from the blank were mostly more negative than the measured ones. This layer's mean shift is negative from the blank and positive from the stack with no layer, so the calculation doesn't show which way it moves a threshold.", "threshold_shift_of_all_cells_V": {"mean": -0.062, "standard_error": 0.082, "cells": 128, "mean_from_the_stack_with_no_layer": 0.203}, "r2SCAN": {"vacuum_step_hafnia_less_silica_eV": -2.194, "slab_gap_eV": 2.205, "highest_filled_state_shares": {"O": 0.93, "Si": 0.04, "Hf": 0.0, "Nb": 0.0, "Mg": 0.02}, "lowest_empty_state_shares": {"O": 0.35, "Si": 0.0, "Hf": 0.07, "Nb": 0.58, "Mg": 0.0}, "threshold_shift_V": 0.271, "largest_force_left_eV_per_angstrom": 0.062, "dopants": {"Mg": {"effective_coordination_number": 3.83, "oxygen_bond_angstrom": 1.974, "share_of_its_oxygens_on_Si": 0.69, "share_of_its_oxygens_on_Hf": 0.31}, "Nb": {"effective_coordination_number": 4.03, "oxygen_bond_angstrom": 1.895, "share_of_its_oxygens_on_Si": 0.25, "share_of_its_oxygens_on_Hf": 0.62}}, "Si_O_Si_bridges": 43, "oxygens_on_one_Si": 10, "O_O_bonds": 0}, "structure_from_the_learned_potentials": {"cell_angstrom": [10.5, 10.5, 29.0], "elements": "O O O O O Si O Si O O O O Si O Si O Si O Si O O O O Si O Si Si Si O Si O O O Si O Si Si O Si Si O O Si O O Si O Si O O O O O O O Si Si O O O O Si O O O O O O Si O O Si O O O O Hf O Hf Hf Hf Hf O O O O O O O Hf O O O O O O Hf O Hf Hf O O O O O O Hf O O O O Hf O Hf O O O Hf O Hf O O O O Hf O O O O O Hf Hf Hf O O Hf Hf O O Hf O Hf Hf Hf O O Nb O O O Mg Mg O O O Nb O Mg Nb O Nb O O O Mg O", "tags": "1110100010101001100111111110100100011111110100100011001110100000010000101121112222212122212111212212111121221121212122222211221222121111121121121111111111111111111111", "positions_angstrom": [[3.704, 2.015, 10.032], [2.327, 7.692, 9.881], [6.418, 7.385, 12.044], [7.817, 4.798, 8.103], [1.391, 1.64, 12.653], [1.522, 1.25, 6.352], [5.402, 3.393, 7.846], [4.64, 0.647, 6.484], [7.884, 1.178, 11.15], [2.52, 8.545, 5.532], [4.229, 4.47, 9.964], [1.077, 5.396, 6.833], [4.371, 0.618, 9.549], [9.558, 6.74, 8.064], [8.636, 4.002, 6.947], [0.101, 10.078, 13.804], [4.973, 7.271, 12.825], [3.071, 0.876, 6.238], [10.462, 2.067, 8.706], [5.012, 6.53, 14.263], [3.649, 6.595, 12.154], [7.597, 6.779, 9.829], [6.474, 0.73, 13.266], [10.108, 3.96, 11.14], [2.168, 9.679, 12.283], [3.466, 9.889, 13.325], [6.377, 1.2, 11.713], [1.106, 8.886, 6.25], [9.206, 3.389, 12.289], [4.436, 5.568, 5.851], [0.708, 10.421, 5.79], [0.341, 2.872, 10.114], [4.964, 9.688, 5.85], [10.241, 6.297, 6.645], [1.336, 2.779, 5.747], [10.166, 6.322, 12.913], [4.305, 3.179, 10.959], [9.387, 0.85, 9.103], [2.789, 2.157, 13.348], [8.908, 0.127, 10.489], [3.306, 3.4, 12.287], [9.46, 4.999, 10.101], [2.011, 4.146, 6.379], [10.336, 10.439, 11.247], [1.316, 8.785, 7.876], [4.153, 4.334, 8.331], [2.667, 2.557, 14.832], [5.995, 3.208, 6.322], [0.04, 7.7, 5.867], [4.352, 5.691, 7.472], [0.574, 5.154, 12.035], [9.428, 5.64, 14.187], [7.597, 3.036, 6.216], [9.241, 5.176, 5.978], [3.105, 10.148, 9.512], [0.809, 0.151, 12.473], [7.775, 7.659, 11.169], [9.753, 3.099, 7.688], [8.15, 9.172, 10.639], [5.626, 4.54, 5.457], [3.855, 8.33, 7.771], [4.02, 8.399, 6.142], [4.667, 7.1, 5.405], [5.421, 1.825, 5.718], [1.115, 1.322, 7.898], [5.478, 0.264, 10.695], [2.792, 3.655, 7.732], [5.012, 0.698, 8.068], [2.661, 8.774, 8.794], [3.067, 4.83, 5.337], [5.743, 2.722, 11.554], [8.626, 5.834, 9.033], [5.07, 6.624, 19.385], [7.316, 3.591, 18.775], [2.391, 2.124, 23.661], [4.916, 9.347, 18.684], [1.292, 6.975, 18.122], [4.514, 7.657, 16.802], [7.641, 8.521, 23.234], [2.389, 5.935, 22.139], [0.64, 8.522, 23.237], [0.641, 3.271, 23.236], [7.641, 7.048, 21.846], [3.505, 0.784, 17.349], [0.64, 9.773, 21.652], [0.862, 7.388, 13.292], [0.641, 1.8, 21.847], [5.892, 7.376, 23.66], [0.641, 4.523, 21.654], [3.702, 6.108, 15.733], [9.388, 9.815, 23.608], [2.203, 3.778, 19.571], [2.46, 6.49, 19.853], [10.094, 5.68, 17.565], [9.389, 2.124, 23.66], [9.146, 1.194, 17.762], [4.141, 8.521, 23.238], [7.639, 1.799, 21.846], [7.788, 1.678, 19.156], [5.89, 5.935, 22.138], [4.859, 4.986, 16.962], [10.353, 8.418, 18.647], [4.673, 3.11, 18.673], [2.295, 5.188, 14.734], [2.39, 7.375, 23.663], [2.428, 5.38, 17.437], [5.889, 0.686, 22.136], [9.39, 7.374, 23.662], [7.487, 5.976, 17.968], [9.274, 0.233, 20.034], [4.138, 4.521, 21.655], [3.845, 8.189, 19.89], [7.64, 9.772, 21.651], [3.727, 4.866, 18.91], [4.138, 9.771, 21.653], [2.482, 8.639, 18.507], [2.388, 9.816, 23.611], [2.39, 0.686, 22.137], [0.641, 7.049, 21.847], [9.39, 0.686, 22.135], [5.89, 2.125, 23.661], [5.89, 4.567, 23.613], [0.72, 10.167, 16.317], [9.603, 3.077, 19.637], [7.64, 3.271, 23.237], [4.14, 1.799, 21.848], [0.98, 2.331, 17.424], [4.14, 7.048, 21.85], [7.638, 4.522, 21.653], [2.387, 4.566, 23.614], [8.878, 4.924, 19.042], [9.39, 5.936, 22.138], [6.271, 7.618, 17.777], [6.582, 1.511, 17.449], [7.616, 8.738, 18.886], [4.322, 1.184, 19.042], [3.527, 9.443, 16.76], [9.39, 4.564, 23.61], [9.3, 6.527, 20.107], [8.568, 6.19, 16.094], [5.891, 9.817, 23.61], [0.995, 2.339, 19.394], [6.267, 3.536, 16.981], [4.14, 3.271, 23.238], [6.087, 0.909, 20.044], [10.33, 2.838, 15.225], [6.475, 0.869, 15.207], [4.61, 8.875, 12.925], [8.396, 0.901, 15.323], [1.988, 7.647, 16.228], [1.563, 3.675, 15.918], [2.504, 5.155, 12.837], [3.86, 0.936, 13.134], [9.846, 7.815, 15.677], [2.815, 9.512, 14.758], [9.102, 8.798, 19.865], [5.738, 2.552, 15.265], [2.147, 7.774, 11.681], [10.12, 1.271, 16.242], [7.796, 4.296, 15.837], [0.739, 8.718, 15.05], [2.489, 0.958, 19.982], [9.066, 7.109, 12.02], [7.212, 7.582, 16.061], [8.928, 3.678, 14.17], [5.35, 10.036, 15.777]]}, "structure_after_r2SCAN": {"cell_angstrom": [10.5, 10.5, 29.0], "elements": "O O O O O Si O Si O O O O Si O Si O Si O Si O O O O Si O Si Si Si O Si O O O Si O Si Si O Si Si O O Si O O Si O Si O O O O O O O Si Si O O O O Si O O O O O O Si O O Si O O O O Hf O Hf Hf Hf Hf O O O O O O O Hf O O O O O O Hf O Hf Hf O O O O O O Hf O O O O Hf O Hf O O O Hf O Hf O O O O Hf O O O O O Hf Hf Hf O O Hf Hf O O Hf O Hf Hf Hf O O Nb O O O Mg Mg O O O Nb O Mg Nb O Nb O O O Mg O", "tags": "1110100010101001100111111110100100011111110100100011001110100000010000101121112222212122212111212212111121221121212122222211221222121111121121121111111111111111111111", "positions_angstrom": [[3.733, 2.039, 10.045], [2.333, 7.696, 9.886], [6.615, 7.497, 12.063], [7.817, 4.798, 8.103], [1.513, 1.824, 12.526], [1.522, 1.25, 6.352], [5.402, 3.393, 7.846], [4.64, 0.647, 6.484], [7.933, 1.281, 11.084], [2.52, 8.545, 5.532], [4.263, 4.511, 9.945], [1.077, 5.396, 6.833], [4.382, 0.635, 9.544], [9.558, 6.74, 8.064], [8.636, 4.002, 6.947], [0.369, 10.492, 14.043], [5.125, 7.376, 12.698], [3.071, 0.876, 6.238], [10.462, 2.067, 8.706], [5.169, 6.86, 14.215], [3.875, 6.573, 12.048], [7.646, 6.814, 9.84], [6.55, 0.748, 13.179], [10.222, 4.018, 11.104], [2.176, 9.822, 12.322], [3.608, 10.004, 13.164], [6.432, 1.26, 11.644], [1.106, 8.886, 6.25], [9.374, 3.441, 12.289], [4.436, 5.568, 5.851], [0.708, 10.421, 5.79], [0.396, 2.905, 10.073], [4.964, 9.688, 5.85], [10.241, 6.297, 6.645], [1.336, 2.779, 5.747], [10.392, 6.451, 12.803], [4.376, 3.224, 10.919], [9.469, 0.823, 9.13], [2.914, 2.259, 13.265], [8.961, 0.186, 10.526], [3.435, 3.503, 12.264], [9.484, 5.023, 10.1], [2.011, 4.146, 6.379], [10.288, 10.534, 11.449], [1.316, 8.785, 7.876], [4.153, 4.334, 8.331], [2.775, 2.534, 14.777], [5.995, 3.208, 6.322], [0.04, 7.7, 5.867], [4.352, 5.691, 7.472], [0.732, 5.24, 11.942], [9.717, 5.773, 14.104], [7.597, 3.036, 6.216], [9.241, 5.176, 5.978], [3.126, 10.145, 9.534], [0.876, 0.352, 12.537], [7.926, 7.726, 11.136], [9.753, 3.099, 7.688], [8.227, 9.236, 10.604], [5.626, 4.54, 5.457], [3.855, 8.33, 7.771], [4.02, 8.399, 6.142], [4.667, 7.1, 5.405], [5.421, 1.825, 5.718], [1.115, 1.322, 7.898], [5.536, 0.312, 10.648], [2.792, 3.655, 7.732], [5.012, 0.698, 8.068], [2.661, 8.774, 8.794], [3.067, 4.83, 5.337], [5.822, 2.783, 11.487], [8.626, 5.834, 9.033], [5.596, 6.905, 19.222], [7.849, 3.77, 18.454], [3.013, 2.437, 23.45], [5.345, 9.643, 18.531], [1.653, 7.102, 18.166], [4.794, 7.857, 16.783], [8.263, 8.834, 23.023], [3.011, 6.248, 21.928], [1.262, 8.835, 23.026], [1.263, 3.584, 23.025], [8.263, 7.361, 21.635], [3.973, 1.042, 17.18], [1.262, 10.086, 21.441], [1.093, 7.514, 13.221], [1.263, 2.113, 21.635], [6.514, 7.689, 23.449], [1.263, 4.836, 21.442], [3.968, 6.312, 15.697], [10.01, 10.128, 23.396], [2.7, 3.882, 19.347], [3.01, 6.654, 19.773], [10.528, 5.777, 17.377], [10.012, 2.437, 23.449], [9.532, 1.126, 17.411], [4.763, 8.834, 23.026], [8.262, 2.112, 21.635], [8.351, 1.868, 18.855], [6.512, 6.248, 21.927], [5.236, 5.204, 16.852], [10.764, 8.686, 18.39], [5.21, 3.324, 18.551], [2.63, 5.273, 14.69], [3.012, 7.688, 23.451], [2.82, 5.589, 17.419], [6.511, 0.999, 21.925], [10.012, 7.687, 23.45], [7.98, 6.32, 17.906], [9.874, 0.515, 19.806], [4.76, 4.834, 21.444], [4.341, 8.432, 19.711], [8.262, 10.085, 21.439], [4.218, 5.054, 18.801], [4.76, 10.084, 21.442], [2.88, 8.786, 18.411], [3.01, 10.129, 23.399], [3.012, 0.999, 21.926], [1.263, 7.362, 21.636], [10.012, 0.999, 21.924], [6.512, 2.438, 23.45], [6.512, 4.88, 23.401], [1.321, 10.245, 16.297], [10.106, 3.233, 19.381], [8.262, 3.584, 23.026], [4.762, 2.112, 21.636], [1.346, 2.367, 17.236], [4.762, 7.36, 21.639], [8.26, 4.835, 21.442], [3.009, 4.879, 23.402], [9.341, 5.115, 18.88], [10.013, 6.248, 21.926], [6.661, 7.894, 17.56], [6.932, 1.655, 17.292], [8.049, 9.065, 18.65], [4.924, 1.355, 18.832], [3.849, 9.693, 16.652], [10.012, 4.877, 23.399], [10.016, 6.75, 19.862], [8.912, 6.357, 15.974], [6.513, 10.13, 23.398], [1.506, 2.432, 19.182], [6.574, 3.676, 16.803], [4.762, 3.583, 23.026], [6.707, 1.159, 19.856], [10.602, 3.021, 15.164], [6.788, 1.008, 15.087], [4.576, 8.934, 12.517], [8.667, 1.191, 15.062], [2.232, 7.701, 16.17], [1.847, 3.83, 15.849], [2.659, 5.253, 12.776], [3.979, 1.046, 12.986], [10.103, 8.066, 15.598], [3.212, 9.534, 14.65], [9.544, 9.1, 19.614], [6.032, 2.7, 15.106], [2.448, 7.915, 11.672], [10.56, 1.334, 15.927], [8.069, 4.516, 15.718], [1.103, 8.818, 15.043], [3.085, 1.151, 19.794], [9.265, 7.224, 11.938], [7.493, 7.672, 15.825], [9.132, 3.79, 14.139], [5.764, 10.11, 15.756]]}, "run_times": ["melt and quench of 2 cells with the learned potential PET-MAD, 64 runs (166 atoms): 3,460 to 5,289 s each on 4 vCPUs (AMD EPYC).", "r²SCAN relaxation, 128 runs (166 atoms): 103 to 1,461 s each on 16 vCPUs (AMD EPYC, Intel Xeon).", "HSE06 single point, 4 runs (166 atoms): 423 to 511 s each on 16 vCPUs (AMD EPYC)."]}